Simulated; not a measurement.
{"formula": "RhPdPtCu", "space_group": "P4mm", "property": "plasma frequency and Fermi velocity", "method": {"name": "r²SCAN", "program": "The DFT code and BoltzTraP2 26.3.1", "known_error": "In our tests on 28 metals, its plasma frequencies missed the measured ones by 13% in the median and were mostly too high, most of all in the magnets Fe and FeSn, at 1.7 and 2.6 times the measured."}, "notes": ["BoltzTraP2 interpolated the bands from 819 irreducible k-points. The sums over the Fermi surface are at 300 K, without spin–orbit coupling. The plasma frequency is Drude's, unscreened. All electrons are taken to have one mean free path λ, which isn't calculated. Correlations that make electrons heavier are left out.", "These are the figures of the magnetic order that is given, and can change much with that order.", "The remaining notes are on the crystal's structure and ground state.", "The magnetic orders were compared without spin–orbit coupling, which is strong on Rh, and can change which is lowest.", "r²SCAN can give a metal moments that are too large, or that the real one lacks, and can choose the wrong order."], "structure": {"cell": {"a": 2.742, "c": 7.445}, "sites": [["Rh", "1a", 0, 0, 0], ["Pd", "1b", 0.5, 0.5, 0.2608], ["Pt", "1b", 0.5, 0.5, 0.7402], ["Cu", "1a", 0, 0, 0.4996]], "relaxed_in": "r²SCAN", "starting_structure": "a calculated one from the Alexandria database"}, "values": {"plasma_frequency_eV": 6.16, "rms_fermi_velocity_1e5_m_per_s": 5.91, "resistivity_times_mean_free_path_1e-16_ohm_m2": 8.83, "lowest_plasma_frequency_eV": 5.46, "highest_plasma_frequency_eV": 6.48, "resistivity_times_mean_free_path_along_best_axis_1e-16_ohm_m2": 7.74, "resistivity_times_mean_free_path_along_worst_axis_1e-16_ohm_m2": 12.3, "spin_polarisation_of_current_percent": 26}, "ground_state": {"method": "r²SCAN", "program": "dft", "energy_above_hull_meV_per_atom": 45, "magnetic_order": "ferromagnetic"}, "notes_on_the_results": {"notes": ["The plasma frequency is 6.48 eV in the ab plane and 5.46 along c, with a root mean square of 6.16.", "The resistivity times λ is 7.74 × 10⁻¹⁶ Ω m² in the ab plane and 12.3 along c, with a harmonic mean of 8.83.", "The mean plasma frequency is 4.88 eV for the majority spin and 3.75 eV for the minority spin, which add in squares. In these sums the two spins have 0.21 and 0.37 states per eV and atom, with root-mean-square velocities of 7.85 and 4.50 × 10⁵ m/s. With one relaxation time, the current's spin polarisation is 26%, in favour of the majority spin."]}, "run_times": {"this_property": ["r²SCAN single point with band energies, 5 runs (4 atoms, 4,624 k-points, spin-polarised): from 10 s (bands at 140 k-points) to 29 s (bands at 315 k-points) on 16 vCPUs, summing to 86 s.", "BoltzTraP2, band interpolation and Boltzmann transport, 3 runs (4 atoms, 18 bands): from 28 s (315 irreducible k-points) to 33 s (819 irreducible k-points) on 4 vCPUs (AMD EPYC), summing to 92 s.", "Together these used 29 vCPU-minutes."]}}